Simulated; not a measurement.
{"formula": "BaUO4", "space_group": "Pbcm", "property": "surface energy and band edges", "of": {"face": "(0 1 0)", "terminations": ["2 O, with O at 0.40 Å beneath it as cut", "Ba, with 2 O at 0.44 Å beneath it as cut"]}, "method": {"name": "r²SCAN on a slab, with HSE06 for the band edges that are marked so", "program": "dft", "known_error": "In our tests on ten faces, ionisation energies were on average 0.4 eV off in HSE06 and 0.8 in r²SCAN, and up to 1.1 and 1.7 too low (MgO), and seven faces' affinities 0.3 and 0.4 eV off on average, and up to 0.9 and 1.2; the surface energy is untested."}, "notes": ["The band edges are the crystal's own, and leave out the face's states in the gap, which either side may hold.", "The cut breaks 14.6 Ba–O (2.70 to 3.10 Å) and 4.2 U–O (2.21 Å) bonds per nm², besides 2.1 Ba–O (3.40 Å) contacts, for the two new faces together.", "The slab's two sides differ, so its energy and stress are their means, and any pair of numbers is in the order of the terminations.", "The slab is bare and stoichiometric. A learned potential (PET-OMat) chose its cut and starting positions, from which r²SCAN relaxed it, with its middle held. A reconstruction may have been missed.", "The remaining notes are on the crystal's structure and ground state.", "Where empty 5f levels set the gap, that in r²SCAN can be far narrower than a hybrid functional's, and we haven't tested it against measurement.", "With spin–orbit coupling a gap in r²SCAN is usually too narrow, so it needn't be nearer the real one than the gap without."], "structure": {"cell": {"a": 5.795, "b": 8.146, "c": 8.249}, "sites": [["Ba", "4d", 0.4798, 0.1963, 0.25], ["U", "4a", 0, 0, 0], ["O", "4c", 0.1497, 0.25, 0], ["O", "4d", 0.1205, 0.527, 0.25], ["O", "8e", 0.2944, 0.5756, 0.5697]], "relaxed_in": "r²SCAN", "starting_structure": "a calculated one from the Materials Project", "slab": {"atoms": 72, "thickness_A": 24.4, "surface_cell": {"a": 5.79, "b": 8.25, "gamma": 90.0}}}, "values": {"mean_surface_energy_J_per_m2": 0.86, "ionisation_energy_eV": [5.65, 4.11], "electron_affinity_eV": [3.28, 1.73], "ionisation_energy_hse06_eV": [6.4, 4.95], "electron_affinity_hse06_eV": [2.36, 0.91], "filled_surface_states_above_valence_top_eV": 0.16, "mean_tensile_surface_stress_averaged_over_directions_N_per_m": -0.2, "outer_atoms_move_out_from_slab_middle_A": [{"O": 0.01}, {"Ba": -0.38}]}, "ground_state": {"method": "r²SCAN", "program": "dft", "energy_above_hull_meV_per_atom": 0, "magnetic_order": "none"}, "notes_on_the_results": {"notes": ["The band edges in HSE06 rest on its gap for the crystal, of 4.04 eV. Spin–orbit coupling, which is left out, may narrow this gap, as it does those of UO₃'s forms by 0.4 to 1.0 eV (Wei et al., 2025). Without it, HSE06's gaps for four of those are 0.3 to 1.3 eV wider than the measured ones.", "The values leave out spin–orbit coupling, which takes the crystal's gap from 2.37 to 1.87 eV, and can move both band edges.", "Another cut of this face gives 0.95 J/m²."]}, "run_times": {"this_property": ["The learned potential PET-OMat, first guess at the structure, which DFT may not use (24 atoms): 8 s on 4 vCPUs (Intel Xeon).", "The learned potential PET-OMat, screening and relaxations of candidate slabs, 3 runs (at most 128 atoms): from 2.1 min (1 face) to 11 min (13 faces) on 16 vCPUs, summing to 15 min.", "r²SCAN relaxation in a fixed cell, 10 runs (cell with vacuum): from 31 s (48 atoms, 6 k-points, 6 steps) to 2.9 min (144 atoms, 4 k-points, 8 steps) on 16 vCPUs (AMD EPYC), summing to 10 min.", "r²SCAN single point, 16 runs (cell with vacuum): from 19 s (48 atoms, 6 k-points) to 2.4 min (144 atoms, 6 k-points) on 16 vCPUs (AMD EPYC), summing to 13 min.", "r²SCAN single point, 4 runs: from 20 s (24 atoms, 36 k-points) to 51 s (48 atoms, 6 k-points, cell with vacuum) on 4 vCPUs (AMD EPYC), summing to 1.9 min.", "r²SCAN single point with band energies, 5 runs (cell with vacuum): from 93 s (72 atoms, 12 k-points, bands at 22 k-points) to 5.1 min (144 atoms, 6 k-points, bands at 14 k-points) on 16 vCPUs (AMD EPYC), summing to 13 min.", "r²SCAN single point with band energies, 2 runs (24 atoms, bands at 1 k-point): 17 s (24 k-points) and 19 s (36 k-points) on 4 vCPUs (AMD EPYC).", "HSE06 single point with band energies (24 atoms, 36 k-points, bands at 1 k-point): 2.9 min on 16 vCPUs (AMD EPYC).", "HSE06 single point (96 atoms, 2 k-points, cell with vacuum): 69 min on 32 vCPUs (AMD EPYC).", "HSE06 single point, 4 runs (48 atoms, 6 k-points, cell with vacuum): 15 to 22 min each on 16 vCPUs (AMD EPYC), summing to 70 min.", "Together these used 70 vCPU-hours.", "These runs were for 5 cuts of its faces together."]}}